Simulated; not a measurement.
{"formula": "Sr3In9Al2", "space_group": "Immm", "property": "electric field gradients and quadrupole couplings", "method": {"name": "r²SCAN", "program": "dft", "known_error": "In our tests on 74 crystals, 83 quadrupole couplings of various elements lay typically 10% from the measured ones, and within 25% four times in five, though small ones can be far off."}, "notes": ["The gradients are for atoms at rest. Vzz is the tensor's principal value of largest size. A coupling is the size of eQVzz/h, for the isotope's tabulated quadrupole moment Q (Stone, IAEA, INDC(NDS)-0833, 2021). A site's number counts its element's sites in the structure's order.", "Spin–orbit coupling is left out, which can move the gradients at and beside In. In our tests it moved some heavy elements' by next to nothing, and Bi's in Bi₂Se₃ by over half."], "caution": "Some of these results are doubtful; see the notes after them.", "values": {"sites": {"Sr1": {"Vzz_1e21_V_per_m2": 1.41, "asymmetry": 0.38, "isotope": "87Sr", "quadrupole_coupling_size_MHz": 10.4, "highest_NQR_line_MHz": 1.71}, "Sr2": {"Vzz_1e21_V_per_m2": 1.54, "asymmetry": 0.34, "isotope": "87Sr", "quadrupole_coupling_size_MHz": 11.4, "highest_NQR_line_MHz": 1.88}, "In1": {"Vzz_1e21_V_per_m2": -6.67, "asymmetry": 0.38, "isotope": "115In", "quadrupole_coupling_size_MHz": 124, "highest_NQR_line_MHz": 20.5}, "In2": {"Vzz_1e21_V_per_m2": -5.83, "asymmetry": 0.83, "isotope": "115In", "quadrupole_coupling_size_MHz": 109, "highest_NQR_line_MHz": 17.1}, "In3": {"Vzz_1e21_V_per_m2": 1.87, "asymmetry": 0.08, "isotope": "115In", "quadrupole_coupling_size_MHz": 34.8, "highest_NQR_line_MHz": 5.8}, "Al": {"Vzz_1e21_V_per_m2": 1.2, "asymmetry": 0.53, "Vzz_axis": "along a", "isotope": "27Al", "quadrupole_coupling_size_MHz": 4.25, "highest_NQR_line_MHz": 1.21}}}, "structure": {"cell": {"a": 4.855, "b": 11.317, "c": 13.807}, "sites": [["Sr", "2a", 0, 0, 0], ["Sr", "4i", 0, 0, 0.3142], ["In", "2d", 0.5, 0, 0.5], ["In", "8l", 0, 0.2779, 0.1392], ["In", "8l", 0, 0.3718, 0.3436], ["Al", "4h", 0, 0.2045, 0.5]], "relaxed_in": "r²SCAN", "starting_structure": "a calculated one from the Alexandria database"}, "ground_state": {"method": "r²SCAN", "program": "dft", "energy_above_hull_meV_per_atom": 57, "magnetic_order": "none"}, "notes_on_the_results": {"notes": ["By Löwdin's projections, Al's p orbital along the axis of Vzz holds 0.60 electrons, and the two across it 0.68 each on average. These counts move charge from anions to cations, so they compare only between sites with like neighbours, and to about 0.03 electron. In our tests an imbalance of under 0.2 electron followed the gradient poorly.", "At Sr1, Sr2, In1, In2 and In3, a coarser mesh of k-points may change the gradient by up to a quarter, or by 0.04 × 10²¹ V/m² where it is small.", "Where the asymmetry is near 1, Vzz's sign and axis say little."]}, "run_times": {"this_property": ["r²SCAN single point with electric field gradients, 2 runs (14 atoms): 10 s (288 k-points) and 18 s (640 k-points) on 16 vCPUs (AMD EPYC).", "r²SCAN single point (14 atoms, 288 k-points): 17 s on 16 vCPUs (AMD EPYC).", "Together these used 12 vCPU-minutes."]}}